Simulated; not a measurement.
{"formula": "TbMo6Se8", "space_group": "R-3", "property": "Bader charges", "method": {"name": "r²SCAN, with Bader's analysis of the density", "program": "our DFT code", "known_error": "In our tests on ten compounds of lanthanides with 4f in the core, our DFT code's charge on the lanthanide was 0.03 to 0.08 e higher than VASP's, and no other element's differed by more."}, "notes": ["Sites are numbered by element in the order of the structure's list, and are given only where an element's atoms differ by 0.05 e or more.", "A Bader charge is not an oxidation state: in a salt it's usually smaller, and in an alloy it also counts how the atoms share the space.", "Our own script averages the atoms' charges, and gives any maximum of the density on a bond between two like atoms of a non-metal or metalloid to those atoms.", "Electrons between the atoms, as in an electride, count as an atom's unless the density has a maximum there.", "The remaining notes are on the crystal's structure and ground state.", "Tb is calculated as trivalent, with its 4f electrons held in the core, so their moment and levels are left out. Its PAW file is pslibrary's, regenerated with an added f projector that was set by agreement with VASP."], "values": {"mean_charges_e": {"Tb": 1.92, "Mo": 0.82, "Se": -0.85}, "charges_of_unlike_sites_e": {"Se1": -0.81, "Se2": -0.87}, "mean_basin_volumes_Å3": {"Tb": 17.8, "Mo": 14.2, "Se": 25.8}}, "structure": {"cell": {"a": 9.507, "c": 11.843}, "sites": [["Tb", "3a", 0, 0, 0], ["Mo", "18f", 0.0172, 0.1693, 0.4065], ["Se", "6c", 0, 0, 0.2375], ["Se", "18f", 0.0053, 0.627, 0.7487]], "relaxed_in": "r²SCAN", "starting_structure": "a calculated one from the Materials Project"}, "ground_state": {"method": "r²SCAN", "program": "our DFT code", "energy_above_hull_meV_per_atom": 10, "magnetic_order_without_4f_moments": "none"}, "notes_on_the_results": {"notes": ["The remaining notes are on the crystal's structure and ground state.", "The ground state's Fermi level lies about 0.2 eV below a gap of about 0.9 eV, with 1 hole between them for every 15 atoms."]}, "run_times": {"this_property": ["Our DFT code, r²SCAN single point with Bader charges (15 atoms, 320 k-points): 22 s on 16 vCPUs (AMD EPYC)."]}}